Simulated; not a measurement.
{"film": "amorphous Ga–Zn oxide (Ga:Zn = 1:1)", "defect": "an oxygen vacancy", "method": "Plane-wave PAW DFT in VASP 6.6.1, with the potentials In_d, Ga_d_GW, Zn, O and H, at 450 eV, in a periodic amorphous cell of about 72 metal atoms, made self-consistent at the one k-point (¼, ¼, ¼). Each run begins with a rough one in PBEsol, which in a charged cell gives a BRMIX warning, as it starts from neutral atoms. Every run is a single point at a structure that r²SCAN relaxed in our DFT code, in a cell that a learned potential had quenched. A defect's structure is a minimum from a search about one site. It needn't be the lowest there, nor its charge the stable one. The cell has one defect for about 100 O, and a uniform background cancels any charge. Its O are matched to the perfect film's by the least movement, which also names any vacant site, and a distance from the defect is from the nearest of that site and its H. The O K edge is the absorption of X-rays by one O's 1s electron, in the dipole approximation, as the mean of three polarisations. The cell is made self-consistent, without spin, with a whole 1s electron or half of one taken from that O and from the cell, in the meta-GGA r²SCAN or LAK. With that density held, the empty levels are found at four special k-points. A line's energy is its level, plus the cost in total energy of the whole hole in the same functional, plus one constant for each method, which puts crystalline ZnO's highest peak at 537.6 eV, the median of seven published spectra, which span 1.1 eV. Lines are Gaussians, 1 eV wide at half height, and there are no vibrations or excitations of a second electron. Everything is for 528 to 548 eV. The edge is where the cross-section first reaches 0.25 Mb, the mean energy is weighted by it, and a peak is a maximum that stands out by 3% of the highest. An initial-state shift is the depth of r²SCAN's 1s level with no hole, less the mean in the perfect cell. For that, the levels of the half of the atoms that lie furthest from the defect are aligned with the perfect cell's. The O is the hydroxyl's, or at a vacancy the one within 4 Å whose level the vacancy changes most, up or down. It's compared with the O at the same site of the perfect film. A film's spectrum would be the mean over all its O. In, Ga and Zn count as bonded to O within 2.65, 2.35 and 2.5 Å, and to H within 2.45, 2.2 and 2.25, and H to O within 1.3.", "film's_making": "The film is modelled by 8 cubic, periodic and stoichiometric cells of 162 atoms, with no surface and no hydrogen of their own. A learned potential cooled each from a melt, at 10 K/ps from 1,900 to 700 K, at no pressure. r²SCAN relaxed the cells to zero pressure, though a cube keeps a shear stress of about 1 GPa, and aged them: it put a vacancy (neutral, and +2) or a proton at each O, or a hydride beside each metal atom, relaxed, undid that and relaxed again, and kept any form that was over 0.04 eV lower with no O–O or metal–metal bond. A wider search can still find lower ones. A sputtered or ALD film isn't made so, and its structure may differ.", "known_errors": "At three sites in r²SCAN with a whole hole, a 3×3×3 mesh in place of the four k-points changed the cross-section by 1% on average, and moved the edge and peaks by at most 0.1 eV, though a faint peak can come or go. No larger cell was tried, and no second code has repeated a spectrum.", "lab_check": "Six measured peaks of crystalline β-Ga₂O₃, In₂O₃ and Mg(OH)₂ were compared with our nearest ones. On the scale that we had fixed beforehand, from the highest peaks of ZnO and MgO, r²SCAN's with a whole hole were 1.0 eV off on average, or 30% of the peaks' spacing, which misses our bar of 15%. That matched different peaks of MgO, so after seeing the spectra we set the scale here on ZnO alone. On it the miss is 0.5 eV (15%) with a whole hole in either functional, which is no fresh test. Half a hole does as well on the oxides, but gives no separate first peak in the hydroxide. The heights weren't checked, and we found no measured spectrum of a film like these or of a defect.", "series": "O K edges: oxygen vacancies in amorphous Ga–Zn oxide (Ga:Zn = 1:1)", "cell": {"name": "cell 3, site 78", "atoms_with_no_defect": "Ga36 Zn36 O90", "side_Å": 12.71, "film's_density_g/cm³": 5.17}, "charge": "0", "metals_about_the_vacant_site_in_the_perfect_film": "GaZn2", "atoms_within_4_Å_of_the_defect_or_described_below,_by_their_numbers_in_this_cell,_xyz_in_Å": "the vacant site: 0.00 0.00 0.00; Ga 19: -0.60 1.33 -0.30; Zn 46: 1.03 -0.55 -1.11; Zn 56: -1.26 -0.96 0.83; O 114: -0.53 -0.49 2.64; O 98: -0.96 2.15 1.60; Zn 69: 0.52 1.16 2.60; O 104: -2.27 1.57 -1.13; O 94: 2.23 -1.98 -0.53; O 121: 0.24 2.91 -0.85; O 105: 1.97 1.82 1.48; O 155: -1.55 -2.73 0.22; O 86: -2.97 0.09 1.18; O 128: 2.24 0.82 -2.14; O 90: 0.52 -0.93 -3.04; Zn 47: 1.83 3.28 0.22; Ga 2: -2.70 1.70 2.03", "O": "atom 94", "is": "the most changed O within 4 Å", "neighbours_(and_how_many_O_each_metal_has)": "Ga at 1.83 Å (4 O), Zn at 1.91 Å (4 O), Zn at 1.94 Å (3 O)", "from_the_defect_Å": 3.03, "in_the_perfect_film": "Ga at 1.81 Å (4 O), Zn at 1.89 Å (4 O), Zn at 1.90 Å (4 O)", "moved_from_there_Å": 0.18, "initial-state_shift_in_r²SCAN_eV": -0.75, "of_which_the_change_from_the_perfect_film_eV": 0.2, "absorption_in_the_perfect_film": {"cross-section_in_Mb_at_every_0.5_eV_from_528_eV": {"r²SCAN, whole hole": "0.00 0.00 0.00 0.00 0.00 0.01 0.03 0.09 0.20 0.32 0.42 0.53 0.69 0.87 1.04 1.10 1.07 1.01 1.01 0.90 0.71 0.62 0.60 0.63 0.67 0.66 0.56 0.47 0.41 0.35 0.33 0.30 0.26 0.24 0.24 0.29 0.32 0.32 0.35 0.37 0.37", "r²SCAN, half a hole": "0.00 0.00 0.00 0.00 0.01 0.03 0.06 0.12 0.18 0.26 0.33 0.40 0.53 0.72 0.86 0.98 1.07 1.20 1.26 1.05 0.88 0.84 0.82 0.87 0.95 0.90 0.76 0.66 0.56 0.50 0.43 0.36 0.31 0.29 0.32 0.35 0.35 0.37 0.39 0.40 0.39", "LAK, whole hole": "0.00 0.00 0.00 0.00 0.00 0.01 0.04 0.11 0.22 0.33 0.43 0.56 0.74 0.96 1.12 1.08 0.99 0.98 0.93 0.77 0.64 0.59 0.58 0.62 0.65 0.62 0.52 0.44 0.37 0.32 0.31 0.29 0.26 0.23 0.25 0.29 0.31 0.31 0.34 0.37 0.37"}, "peaks_in_eV_(and_Mb)": {"r²SCAN, whole hole": "535.5 (1.10), 540.2 (0.67)", "r²SCAN, half a hole": "536.8 (1.27), 540.1 (0.95)", "LAK, whole hole": "535.1 (1.12), 540.1 (0.66)"}, "edge_eV": {"r²SCAN, whole hole": 532.22, "r²SCAN, half a hole": 532.44, "LAK, whole hole": 532.14}, "mean_energy_eV": {"r²SCAN, whole hole": 538.57, "r²SCAN, half a hole": 539.03, "LAK, whole hole": 538.48}}, "absorption_with_the_defect": {"cross-section_in_Mb_at_every_0.5_eV_from_528_eV": {"r²SCAN, whole hole": "0.00 0.00 0.00 0.00 0.00 0.01 0.04 0.10 0.25 0.52 0.72 0.74 0.72 0.75 0.87 0.96 0.94 0.89 0.89 0.84 0.74 0.65 0.61 0.61 0.62 0.58 0.50 0.45 0.42 0.39 0.38 0.35 0.32 0.29 0.27 0.29 0.33 0.33 0.34 0.36 0.36", "r²SCAN, half a hole": "0.00 0.00 0.00 0.00 0.01 0.03 0.07 0.14 0.25 0.40 0.54 0.66 0.72 0.75 0.86 0.96 1.00 1.02 1.00 0.96 0.93 0.87 0.83 0.86 0.87 0.78 0.66 0.59 0.55 0.54 0.48 0.42 0.37 0.33 0.35 0.38 0.37 0.37 0.38 0.39 0.39", "LAK, whole hole": "0.00 0.00 0.00 0.00 0.00 0.02 0.05 0.12 0.29 0.55 0.72 0.73 0.74 0.81 0.95 0.97 0.88 0.85 0.82 0.76 0.68 0.61 0.59 0.61 0.61 0.56 0.48 0.42 0.38 0.36 0.36 0.34 0.31 0.28 0.27 0.30 0.32 0.31 0.34 0.35 0.36"}, "peaks_in_eV_(and_Mb)": {"r²SCAN, whole hole": "535.6 (0.97)", "r²SCAN, half a hole": "536.5 (1.02), 539.8 (0.87)", "LAK, whole hole": "535.3 (0.99)"}, "edge_eV": {"r²SCAN, whole hole": 532.0, "r²SCAN, half a hole": 531.99, "LAK, whole hole": 531.92}, "mean_energy_eV": {"r²SCAN, whole hole": 538.49, "r²SCAN, half a hole": 538.87, "LAK, whole hole": 538.4}}, "change_from_the_perfect_film_eV": {"edge": {"r²SCAN, whole hole": -0.23, "r²SCAN, half a hole": -0.45, "LAK, whole hole": -0.22}, "mean energy": {"r²SCAN, whole hole": -0.08, "r²SCAN, half a hole": -0.16, "LAK, whole hole": -0.07}}, "run_times": ["r²SCAN ground state, with core levels and field gradients, in VASP, 2 runs (161 to 162 atoms): 385 to 445 s each on 16 vCPUs (Intel Xeon).", "r²SCAN single point with a core hole, and its absorption at that density, in VASP, 2 runs (161 to 162 atoms): 1,397 to 1,595 s each on 16 vCPUs (AMD EPYC).", "r²SCAN single point with half a core hole, and its absorption at that density, in VASP, 2 runs (161 to 162 atoms): 1,307 to 1,537 s each on 16 vCPUs (AMD EPYC).", "LAK single point with a core hole, and its absorption at that density, in VASP, 2 runs (161 to 162 atoms): 1,280 to 1,979 s each on 16 vCPUs (AMD EPYC).", "LAK ground state, with core levels and field gradients, in VASP, 2 runs (161 to 162 atoms): 584 to 631 s each on 16 vCPUs (Intel Xeon)."]}